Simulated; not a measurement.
{"series": "W(CH3)3* → W(CH3)2* + CH3*, on the clean faces of conductors", "what_changes": "the face", "about": "These values are gathered from the members' own records, and the series may have further members that aren't given here. A pair of members is compared in the methods that have both. The methods disagree on it if two put it in opposite orders, each by more than any stated margin, and it's otherwise too close to tell if one is within that margin. Signs are counted likewise. A percentage is null where the mean size is within the margin. Agreement between methods doesn't show that they're right.", "quantities": [{"quantity": "the reaction's energy, in eV", "methods_and_checks": ["Plane-wave PAW DFT. rev-vdW-DF2 made the structures and vibrations, from starts that learned potentials proposed, and r²SCAN+rVV10, optB88-vdW and RPBE are single points on those structures. optB88-vdW is close kin to rev-vdW-DF2, so their agreement shows little, and RPBE has no dispersion, so it binds large fragments too weakly. A star marks what is adsorbed. Each fragment is alone in its cell on a clean face, where a film that grows is crowded and rough. Energies are electronic, with no zero-point energy unless they say so. Against 9 binding energies of H, O and small molecules on Ru, Rh and Ir, derived from measurements, the mean absolute error was 0.33 eV (29% of the mean size) in rev-vdW-DF2, 0.49 (43%) in r²SCAN+rVV10, 0.33 (29%) in optB88-vdW and 0.29 (25%) in RPBE. In rev-vdW-DF2, all of them were too strong. RPBE's error is mostly that of NH₃ and two alkanes, which it binds too weakly or not at all. In rev-vdW-DF2, 7 differences between them of over 0.2 eV (0.61 on average) were 25% off, and 100% had the right sign. So rev-vdW-DF2 missed our pass mark (0.2 eV and 25%, with differences under 50% off and 85% right in sign). Trends between faces are barely tested. No measured case had a halogen, a precursor or a large ligand, or was on Mo or a compound. In all 26 whole reactions that were checked against tabulated enthalpies (of metal halides, carbonyls and RuO₄), all four methods put the way from the gaseous precursor to the film too far uphill, by a mean 1.6 to 1.9 eV a molecule (47% to 57% of the mean size). Their spread doesn't show this error, and how it's shared among the steps is unknown."], "members": [{"member": "W(110)", "rev-vdW-DF2": -0.95, "r²SCAN+rVV10": -1.1, "optB88-vdW": -0.83, "RPBE": -0.74}, {"member": "tetragonal WSi₂(112)", "rev-vdW-DF2": -1.95, "r²SCAN+rVV10": -2.32, "optB88-vdW": -1.83, "RPBE": -2.08}], "agreement": {"margin": 0.05, "all methods but RPBE": {"on_each_member's_sign": {"agree": 2, "disagree": 0}, "on_each_pair's_order": {"agree": 1, "disagree": 0}}, "all methods": {"on_each_member's_sign": {"agree": 2, "disagree": 0}, "on_each_pair's_order": {"agree": 1, "disagree": 0}}, "r²SCAN+rVV10 against rev-vdW-DF2": {"on_each_member's_sign": {"agree": 2, "disagree": 0}, "on_each_pair's_order": {"agree": 1, "disagree": 0}, "mean_difference": -0.26, "mean_absolute_difference_as_percent_of_the_mean_size": 17.9, "mean_absolute_difference_in_changes_between_members_as_percent_of_their_mean_size": 22.0}, "optB88-vdW against rev-vdW-DF2": {"on_each_member's_sign": {"agree": 2, "disagree": 0}, "on_each_pair's_order": {"agree": 1, "disagree": 0}, "mean_difference": 0.12, "mean_absolute_difference_as_percent_of_the_mean_size": 8.3, "mean_absolute_difference_in_changes_between_members_as_percent_of_their_mean_size": 0.0}, "RPBE against rev-vdW-DF2": {"on_each_member's_sign": {"agree": 2, "disagree": 0}, "on_each_pair's_order": {"agree": 1, "disagree": 0}, "mean_difference": 0.04, "mean_absolute_difference_as_percent_of_the_mean_size": 11.7, "mean_absolute_difference_in_changes_between_members_as_percent_of_their_mean_size": 34.0}}}, {"quantity": "the barrier, as the rise from the reactants to the highest of them, the top and the products, in eV", "methods_and_checks": ["Plane-wave PAW DFT. rev-vdW-DF2 made the structures and vibrations, from starts that learned potentials proposed, and r²SCAN+rVV10, optB88-vdW and RPBE are single points on those structures. optB88-vdW is close kin to rev-vdW-DF2, so their agreement shows little, and RPBE has no dispersion, so it binds large fragments too weakly. A star marks what is adsorbed. Each fragment is alone in its cell on a clean face, where a film that grows is crowded and rough. Energies are electronic, with no zero-point energy unless they say so. Against 15 barriers of small molecules on Ru, Rh, Ir and NiAl, derived from measurements (three are those of functionals that match molecular beams, one of them RPBE), the mean absolute error was 0.41 eV (46% of the mean size) in rev-vdW-DF2, 0.50 (55%) in r²SCAN+rVV10, 0.35 (39%) in optB88-vdW and 0.16 (18%) in RPBE. On average rev-vdW-DF2 put the 7 from the gas 0.56 eV (77%) too low, the 5 splittings on the surface 0.29 eV (31%) too low and the 3 recombinations 0.28 eV (22%) too high. In rev-vdW-DF2, 29 differences between them of over 0.2 eV (0.87 on average) were 58% off, and 86% had the right sign. So rev-vdW-DF2 missed our pass mark (0.2 eV and 25%, with differences under 50% off and 85% right in sign). RPBE met it. Trends between faces are barely tested. No measured case had a halogen, a precursor or a large ligand, or was on Mo or a silicide. In all 26 whole reactions that were checked against tabulated enthalpies (of metal halides, carbonyls and RuO₄), all four methods put the way from the gaseous precursor to the film too far uphill, by a mean 1.6 to 1.9 eV a molecule (47% to 57% of the mean size). Their spread doesn't show this error, and how it's shared among the steps is unknown."], "members": [{"member": "W(110)", "rev-vdW-DF2": 0.19, "r²SCAN+rVV10": 0.2, "optB88-vdW": 0.18, "RPBE": 0.22}, {"member": "tetragonal WSi₂(112)", "note": "Further bonds part past its top. On a rigid slab the saddle has no imaginary mode, so its lowest one is left out of the rates.", "rev-vdW-DF2": 0.21, "r²SCAN+rVV10": 0.26, "optB88-vdW": 0.31, "RPBE": 0.27}], "agreement": {"margin": 0.05, "all methods but RPBE": {"on_each_member's_sign": {"agree": 2, "disagree": 0}, "on_each_pair's_order": {"agree": 0, "disagree": 0, "too_close_to_tell": 1}}, "all methods": {"on_each_member's_sign": {"agree": 2, "disagree": 0}, "on_each_pair's_order": {"agree": 0, "disagree": 0, "too_close_to_tell": 1}}, "r²SCAN+rVV10 against rev-vdW-DF2": {"on_each_member's_sign": {"agree": 2, "disagree": 0}, "on_each_pair's_order": {"agree": 0, "disagree": 0, "too_close_to_tell": 1}, "mean_difference": 0.03, "mean_absolute_difference_as_percent_of_the_mean_size": 15.0, "mean_absolute_difference_in_changes_between_members_as_percent_of_their_mean_size": null}, "optB88-vdW against rev-vdW-DF2": {"on_each_member's_sign": {"agree": 2, "disagree": 0}, "on_each_pair's_order": {"agree": 0, "disagree": 0, "too_close_to_tell": 1}, "mean_difference": 0.045, "mean_absolute_difference_as_percent_of_the_mean_size": 27.5, "mean_absolute_difference_in_changes_between_members_as_percent_of_their_mean_size": null}, "RPBE against rev-vdW-DF2": {"on_each_member's_sign": {"agree": 2, "disagree": 0}, "on_each_pair's_order": {"agree": 0, "disagree": 0, "too_close_to_tell": 1}, "mean_difference": 0.045, "mean_absolute_difference_as_percent_of_the_mean_size": 22.5, "mean_absolute_difference_in_changes_between_members_as_percent_of_their_mean_size": null}}}]}